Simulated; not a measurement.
{"formula": "Sr2Bi2O5", "space_group": "P2_1/m", "property": "effective masses", "method": {"name": "r²SCAN without spin–orbit coupling or phonons, as the bare bands' conductivity masses, averaged over each edge's carriers at 300 K", "program": "The DFT code and BoltzTraP2 26.3.1", "known_error": "In our tests against HSE06 with spin–orbit coupling, r²SCAN's mean masses were 8% off for the electrons of 12 semiconductors and 13% off for the holes of nine, which were mostly too light."}, "notes": ["A carrier's mass is the harmonic mean over directions.", "The distance to the next band is the least at one k-point, among the states within 0.1 eV of the edge.", "Spin–orbit coupling on its heavy atoms can change the masses markedly.", "Values are capped at 50 mₑ. A heavier mass is only rough, and the interpolation's noise can make it far too light.", "Coordinates of k are in the reciprocal axes of the conventional cell."], "values": {"electron_mass_mₑ": 0.56, "electron_masses_by_direction_mₑ": {"along c": 0.21, "along b": 1.9, "normal to the bc plane": 4.9}, "electron_density_of_states_mass_mₑ": 1.8, "effective_density_of_conduction_states_at_300_K_per_cm3": 5.8e+19, "conduction_bottom_at": "near k = (0, 0.27, 0)", "distance_to_the_next_conduction_band_eV": 0.15, "hole_mass_mₑ": 1.3, "hole_masses_by_direction_mₑ": {"along c": 0.48, "along b": 4.2, "normal to the bc plane": "over 50"}, "hole_density_of_states_mass_mₑ": 3.8, "effective_density_of_valence_states_at_300_K_per_cm3": 1.8e+20, "valence_top_at": "Γ", "distance_to_the_next_valence_band_eV": 0.07}, "structure": {"cell": {"a": 7.433, "b": 6.186, "c": 7.666, "beta": 104.49}, "sites": [["Sr", "2e", 0.1058, 0.25, 0.1495], ["Sr", "2e", 0.1325, 0.25, 0.6579], ["Bi", "2e", 0.617, 0.25, 0.0364], ["Bi", "2e", 0.6333, 0.25, 0.5256], ["O", "2e", 0.5162, 0.25, 0.7518], ["O", "4f", 0.1719, 0.5106, 0.4091], ["O", "4f", 0.1865, 0.5106, 0.9276]], "relaxed_in": "r²SCAN", "starting_structure": "a calculated one from the Materials Project"}, "ground_state": {"method": "r²SCAN", "program": "dft", "energy_above_hull_meV_per_atom": 0, "magnetic_order": "none"}, "notes_on_the_results": {"notes": ["Holes, whose edge lies at Γ: 0.48 mₑ along c, 4.22 along b and 52 normal to the bc plane, with a harmonic mean of 1.27. Their density-of-states mass, with all bands and valleys, is 3.79 mₑ. At the edge's own wavevector, the next band lies 0.13 eV lower. Among the states within 0.1 eV of the edge, that vertical distance falls to about 0.07 eV.", "The remaining notes are on the crystal's structure and ground state.", "Without spin–orbit coupling, a wide gap in r²SCAN of an oxide of Bi is typically within about 10% of the measured edge of absorption."]}, "run_times": {"this_property": ["r²SCAN single point with band energies, 6 runs (18 atoms, 24 k-points): from 10 s (bands at 55 k-points) to 19 s (bands at 320 k-points) on 16 vCPUs (AMD EPYC), summing to 94 s.", "r²SCAN single point with band energies (18 atoms, 24 k-points, bands at 2 k-points): 10 s on 4 vCPUs (AMD EPYC).", "BoltzTraP2, band interpolation and Boltzmann transport (18 atoms, 5 bands, 801 irreducible k-points): 37 s on 4 vCPUs (Intel Xeon).", "Together these used 28 vCPU-minutes."]}}